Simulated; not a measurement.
{"reaction": "[Zn(C₆H₅N₃)(H₂O)₅]²⁺ + C₆H₅N₃ ⇌ [Zn(C₆H₅N₃)₂(H₂O)₄]²⁺ + H₂O", "what": "Binding of C₆H₅N₃, to give Zn(II) with 2 × benzotriazole, at a net charge of +2", "ligand": {"name": "benzotriazole", "as_a_neutral_molecule": "C₆H₅N₃", "SMILES_without_its_movable_protons,_and_with_its_donors_numbered": "c12ccccc1[n-:1][n:2][n:3]2"}, "about": "An equilibrium in water at 25 °C and infinite dilution, of the sort that decides what wet etches, cleans and polishes dissolve and keep in solution. A complex here has one central atom, and is given in its lowest form found, with whatever number of bound waters that has. Ions and ligands are crossed to fill series, so many of these species would really precipitate, polymerise or react further, or form too slowly to be seen, and none of that is considered.", "series": ["Binding of C₆H₅N₃, to give M(II) with 2 × benzotriazole, at a net charge of +2", "Binding of L, with a charge of 0, to give Zn(II) with 2 × L, at a net charge of +2", "Binding of C₆H₅N₃, to give Zn(II) with n × benzotriazole, at a net charge of +2"], "method": {"solvent": "There are two models of the water, both inside a continuum. The fuller one gives each solute 12 explicit outer waters, beyond any that are bound to its centre. The other has no outer waters. The continuum has no hydrogen bonds, and hydrates small or highly charged ions too weakly, so without outer waters a reaction that neutralises charge is often too favourable by many powers of ten.", "structures": "The learned potential OrbMol-v2, with a cheap continuum and corrections from DFT, searched the number of bound waters, the donors, the protons' places, the shape and the conformation. The lowest forms were then relaxed in B3LYP-D4 by PySCF, in C-PCM water with SMD's radii, with def2-SVP on H to F, def2-TZVP on heavier atoms (less the main groups' f functions), and diffuse functions on N, chalcogens and halogens. They were ranked by their free energy in ωB97M-V, the main method, less 8 kJ/mol for each bound water, which is our estimate of its gain from outer waters. The lowest was given outer waters, as were any close second and any likely form with one or two more bound waters, which may last only among outer ones. The lowest of those was then taken, by that method and the potential's vibrations, or by DFT's own where those were in doubt. It's used in every method. The model with no outer waters uses the form from which that cluster was begun, which needn't be its own lowest. Except under its clusters, a species is described below as it is with no outer waters.", "outer_waters": "The learned potential searched about 250 arrangements of the outer waters on that form, and B3LYP-D4 relaxed the whole of the likeliest cluster in which the solute keeps its protons and ligands. Its vibrations are from one-sided differences of DFT's forces, less the potential's estimate of their anharmonic error. A solute X has the chemical potential of X(H₂O)₁₂, less that of (H₂O)₁₂ at a twelfth of the liquid's concentration. One minimum so stands for the liquid's many arrangements. Bound waters may come off as it relaxes, which leaves more than 12 outer ones, and those further ones are subtracted at water's own chemical potential. The solute's conformation isn't searched again among the waters, so it may keep an inner hydrogen bond that they would really open. A free ligand, or an ion with only water's ligands, usually has the mean of two or three independent searches. Any CCSD(T) value with outer waters is ωB97M-V's, plus what CCSD(T) changes in the reaction without them, in which each proton is for this counted as H₃O⁺ less H₂O. There is none if a species has another form among the waters.", "free_energies": "All methods share the terms for nuclear motion: a rigid rotor with B3LYP-D4's unscaled harmonic vibrations, from differences of its forces, with Grimme's free-rotor entropy for modes under about 100 cm⁻¹. Small imaginary wavenumbers, which waters' nearly free turns often give, count as real. The terms include the spin's multiplicity and the symmetry number, which for a complex and its clusters is that of its donors on the nearest ideal polyhedron, halved if it's chiral and its ligand isn't. A linear complex has the whole molecule's, if that is larger. Other forms, conformers and orbital degeneracy aren't counted. Solutes are at 1 mol/L, and water is the pure liquid.", "energies": "Final energies are single points by PySCF, in the def2-TZVPD basis with density fitting, in SMD's continuum of water at 25 °C, with SMD18's radii for Br and I and at least 2 Å for each metal. Elements past Kr have def2's scalar-relativistic core potentials, and there is no other relativity, no spin–orbit coupling and no counterpoise correction. The second continuum is C-PCM, with 1.2 times the van der Waals radii (1.32 Å for H, and at least 2.4 Å for metals) and no surface tensions. The values in a vacuum are on the same structures. There most ions with two or more negative charges don't bind their last electrons, which only the basis holds in.", "water": "With outer waters, a water molecule's chemical potential is the step from (H₂O)₁₂ to (H₂O)₁₃, by the means of about 16 searches of each. Without them, it's that of one molecule in the continuum, at 55.34 mol/L.", "properties": "Charges, spins and Wiberg's bond orders are of ωB97M-V's orbitals in SMD, in intrinsic atomic orbitals that are built on the free atoms' Hartree–Fock orbitals. The frontier levels are that calculation's too, where the lowest empty one is often a diffuse state, and the dipole is about the centre of mass.", "tests": "Of 464 species that were searched again with twice the starts, 13 came out over 14 kJ/mol lower with outer waters, which is 2.5 powers of ten in a constant, and 13 as much higher. The largest fall was 25 kJ/mol. Of 925 searches of outer waters on ions that had several, 1 ended over 25 kJ/mol above their middle one, or the lower of two. Such a stray is left out, but wouldn't be noticed in a complex with a ligand, which nearly always has only one. In 189 reactions with no outer waters, ωB97M-V/def2-QZVPPD was 2.9 kJ/mol from the main method on average (4.2% of their free energies' mean size). In 189 reactions with no outer waters, ωB97M-V by Psi4 was 0.9 kJ/mol from the main method on average (1.3% of their free energies' mean size).", "runs": "The runs below include those on rival forms, whose warnings needn't apply to the forms that are used."}, "doubts": ["Some of these results are doubtful; see the notes after them."], "results": [{"model": "with 12 outer waters", "equation": "[Zn(C₆H₅N₃)(H₂O)₅]²⁺ + C₆H₅N₃ ⇌ [Zn(C₆H₅N₃)₂(H₂O)₄]²⁺ + H₂O", "known_error": "Against 553 binding constants that were measured, or follow from measured constants, ωB97M-V's values with 12 outer waters were 2.5 powers of ten off on average (50% of their mean size), with a mean error of +1.8. The other methods' average misses were: PBE0-D3(BJ) 3.3, r²SCAN-D4 2.9, CCSD(T) 2.5 (on 131). Between like-charged cases that differ only in the ion or the ligand, the 2741 changes were off by 67% of their measured mean size, and 92% of the 1754 of a power of ten or more had the right sign. Within one oxidation state, the 2708 changes were off by 67% of their measured mean size, and 92% of the 1736 of a power of ten or more had the right sign. The check of ωB97M-V, whose marks were 2 powers of ten, 50% and 85%, was missed. For the 270 with a ligand that we class, like this one, as binding by one donor, the mean error was +0.3, with a standard deviation of 1.9. For the 78 with this case's charges, the mean error was +2.4, with a standard deviation of 1.8. For the 45 with this ion, the mean error was +2.7, with a standard deviation of 2.1. Too few have this ligand to give an error for those.", "scatter": "Independent searches of one solute's outer waters scatter by about 6 kJ/mol, which here is a standard deviation of about 1.5 in the value.", "log₁₀ K of binding": {"ωB97M-V": 3.9, "PBE0-D3(BJ)": 3.8, "r²SCAN-D4": 3.2}, "agreement": "The 3 methods agree in sign, and span 0.7, or 18% of ωB97M-V's value. They share the structures and the model of the water, whose errors aren't in that spread."}, {"model": "with no outer waters", "equation": "[Zn(C₆H₅N₃)(H₂O)₅]²⁺ + C₆H₅N₃ ⇌ [Zn(C₆H₅N₃)₂(H₂O)₄]²⁺ + H₂O", "known_error": "Against 553 binding constants that were measured, or follow from measured constants, ωB97M-V's values with no outer waters were 9.3 powers of ten off on average (185% of their mean size), with a mean error of +9.3. The other methods' average misses were: PBE0-D3(BJ) 10.0, r²SCAN-D4 10.1, LC-ωPBE-D3(BJ) 10.4, CCSD(T) 9.1 (on 188). Between like-charged cases that differ only in the ion or the ligand, the 2741 changes were off by 121% of their measured mean size, and 93% of the 1754 of a power of ten or more had the right sign. Within one oxidation state, the 2708 changes were off by 120% of their measured mean size, and 93% of the 1736 of a power of ten or more had the right sign. The check of ωB97M-V, whose marks were 2 powers of ten, 50% and 85%, was missed. For the 270 with a ligand that we class, like this one, as binding by one donor, the mean error was +6.9, with a standard deviation of 5.1. For the 78 with this case's charges, the mean error was +4.3, with a standard deviation of 3.5. For the 45 with this ion, the mean error was +8.0, with a standard deviation of 5.3. Too few have this ligand to give an error for those.", "log₁₀ K of binding": {"ωB97M-V": 1.2, "PBE0-D3(BJ)": 1.2, "r²SCAN-D4": 0.8, "LC-ωPBE-D3(BJ)": 2.2}, "agreement": "The 4 methods agree in sign, and span 1.4, or 117% of ωB97M-V's value. They share the structures and the model of the water, whose errors aren't in that spread.", "in_another_continuum": {"ωB97M-V in C-PCM": 2.4}}], "free_energy's_parts_kJ_per_mol": {"ωB97M-V energy in a vacuum": -132.2, "ωB97M-V SMD solvation": 99.8, "B3LYP-D4 nuclear motion, with spin and symmetry": 25.2, "total with no outer waters": -7.1, "ωB97M-V change to the model with outer waters": -15.1, "total with 12 outer waters": -22.2}, "species": [{"species": "[Zn(C₆H₅N₃)(H₂O)₅]²⁺", "spin": "singlet", "coordination_number": 6, "shape": "octahedral", "opposite_each_other": ["H₂O and H₂O", "H₂O and H₂O", "H₂O and ring N (like atom 1) of C₆H₅N₃"], "bonds_to_the_centre": [{"donor": "ring N (like atom 1) of C₆H₅N₃", "B3LYP-D4_lengths_Å": [2.087], "ωB97M-V_bond_orders": [0.16]}, {"donor": "H₂O", "B3LYP-D4_lengths_Å": [2.139, 2.14, 2.147, 2.159, 2.16], "ωB97M-V_bond_orders": [0.11, 0.1, 0.1, 0.1, 0.1]}], "ωB97M-V_charges_e": {"Zn": 1.56, "C₆H₅N₃": 0.11, "H₂O, on average": 0.06}, "the_ligands'_movable_protons_are_on": {"ring N (like atom 1)": 1}, "most_positive_proton": {"on": "O", "ωB97M-V_charge_e": 0.435, "B3LYP-D4_bond_length_Å": 0.971}, "ωB97M-V_levels_eV": {"highest filled": -9.336, "lowest empty": 0.185}, "ωB97M-V_dipole_D": 12.23, "ωB97M-V_SMD_solvation_energy_kJ_per_mol": -810.6, "B3LYP-D4_zero_point_energy_kJ_per_mol": 606.2, "symmetry_number": 4, "searched": {"relaxations by the learned potential": 660, "constitutions ranked by DFT": 43, "forms that DFT began to relax": 10}, "other_forms": [{"form": "[Zn(C₆H₅N₃)(H₂O)₄]²⁺", "spin": "singlet", "shape": "trigonal bipyramidal", "donors": {"ring N (like atom 1) of C₆H₅N₃": 1, "H₂O": 4}, "the_ligands'_movable_protons_are_on": {"ring N (like atom 1)": 1}, "free_energy_above_it_with_no_outer_waters_kJ_per_mol": {"ωB97M-V": 11.6, "PBE0-D3(BJ)": 7.0, "r²SCAN-D4": 13.7, "LC-ωPBE-D3(BJ)": 5.1}}], "its_clusters_with_outer_waters": [{"hydrogen_bonds_given_to_the_outer_waters": 9, "hydrogen_bonds_taken_from_them": 4, "ωB97M-V_charge_on_them_e": 0.43, "B3LYP-D4_bonds_to_the_centre_Å": {"ring N (like atom 1) of C₆H₅N₃": [2.13], "H₂O": [2.127, 2.138, 2.14, 2.182, 2.183]}, "ωB97M-V_chemical_potential_less_that_with_no_outer_waters_kJ_per_mol": -9.5}]}, {"species": "C₆H₅N₃", "spin": "singlet", "the_ligands'_movable_protons_are_on": {"ring N (like atom 1)": 1}, "most_positive_proton": {"on": "N", "ωB97M-V_charge_e": 0.377, "B3LYP-D4_bond_length_Å": 1.019}, "ωB97M-V_most_negative_donor's_charge_e": -0.27, "ωB97M-V_levels_eV": {"highest filled": -8.981, "lowest empty": 0.652}, "ωB97M-V_dipole_D": 5.94, "ωB97M-V_SMD_solvation_energy_kJ_per_mol": -43.2, "B3LYP-D4_zero_point_energy_kJ_per_mol": 279.1, "symmetry_number": 1, "searched": {"relaxations by the learned potential": 176, "constitutions ranked by DFT": 2, "forms that DFT began to relax": 2}, "its_clusters_with_outer_waters": [{"hydrogen_bonds_given_to_the_outer_waters": 1, "hydrogen_bonds_taken_from_them": 2, "ωB97M-V_charge_on_them_e": -0.08, "ωB97M-V_chemical_potential_less_that_with_no_outer_waters_kJ_per_mol": 19.0}, {"hydrogen_bonds_given_to_the_outer_waters": 1, "hydrogen_bonds_taken_from_them": 2, "ωB97M-V_charge_on_them_e": -0.08, "ωB97M-V_chemical_potential_less_that_with_no_outer_waters_kJ_per_mol": 19.6}, {"hydrogen_bonds_given_to_the_outer_waters": 1, "hydrogen_bonds_taken_from_them": 2, "ωB97M-V_charge_on_them_e": -0.07, "ωB97M-V_chemical_potential_less_that_with_no_outer_waters_kJ_per_mol": 11.4}]}, {"species": "[Zn(C₆H₅N₃)₂(H₂O)₄]²⁺", "spin": "singlet", "coordination_number": 6, "shape": "octahedral", "opposite_each_other": ["H₂O and H₂O", "H₂O and ring N (like atom 1) of C₆H₅N₃", "H₂O and ring N (like atom 1) of C₆H₅N₃"], "bonds_to_the_centre": [{"donor": "ring N (like atom 1) of C₆H₅N₃", "B3LYP-D4_lengths_Å": [2.117, 2.12], "ωB97M-V_bond_orders": [0.14, 0.14]}, {"donor": "H₂O", "B3LYP-D4_lengths_Å": [2.16, 2.163, 2.164, 2.164], "ωB97M-V_bond_orders": [0.1, 0.1, 0.1, 0.1]}], "ωB97M-V_charges_e": {"Zn": 1.55, "C₆H₅N₃, on average": 0.1, "H₂O, on average": 0.06}, "the_ligands'_movable_protons_are_on": {"ring N (like atom 1)": 2}, "most_positive_proton": {"on": "O", "ωB97M-V_charge_e": 0.433, "B3LYP-D4_bond_length_Å": 0.971}, "ωB97M-V_levels_eV": {"highest filled": -9.288, "lowest empty": 0.148}, "ωB97M-V_dipole_D": 8.4, "ωB97M-V_SMD_solvation_energy_kJ_per_mol": -723.2, "B3LYP-D4_zero_point_energy_kJ_per_mol": 826.8, "symmetry_number": 2, "searched": {"relaxations by the learned potential": 308, "constitutions ranked by DFT": 31, "forms that DFT began to relax": 9}, "other_forms": [{"form": "[Zn(C₆H₅N₃)₂(H₂O)₃]²⁺", "spin": "singlet", "shape": "trigonal bipyramidal", "donors": {"ring N (like atom 1) of C₆H₅N₃": 2, "H₂O": 3}, "the_ligands'_movable_protons_are_on": {"ring N (like atom 1)": 2}, "free_energy_above_it_with_no_outer_waters_kJ_per_mol": {"ωB97M-V": 9.9, "PBE0-D3(BJ)": 3.7, "r²SCAN-D4": 10.6, "LC-ωPBE-D3(BJ)": 2.1}}, {"form": "[Zn(C₆H₅N₃)₂(H₂O)₂]²⁺", "spin": "singlet", "shape": "tetrahedral", "donors": {"ring N (like atom 1) of C₆H₅N₃": 2, "H₂O": 2}, "the_ligands'_movable_protons_are_on": {"ring N (like atom 1)": 2}, "free_energy_above_it_with_no_outer_waters_kJ_per_mol": {"ωB97M-V": 17.5, "PBE0-D3(BJ)": 5.3, "r²SCAN-D4": 19.5, "LC-ωPBE-D3(BJ)": 1.0}}], "B3LYP-D4_harmonic_wavenumbers_cm⁻¹": "68i 20 28 45 49 50 75 86 104 106 112 128 131 134 141 142 145 150 168 178 183 225 230 240 262 281 296 301 317 407 418 431 438 440 448 448 452 542 549 549 556 567 577 580 582 647 647 650 652 711 713 773 774 795 797 801 801 885 886 915 915 990 991 1016 1016 1031 1033 1051 1053 1133 1134 1147 1148 1178 1179 1266 1267 1304 1305 1322 1323 1351 1357 1427 1428 1433 1434 1486 1487 1542 1542 1575 1583 1584 1586 1646 1646 1680 1680 3194 3194 3205 3205 3222 3222 3234 3235 3573 3574 3737 3741 3750 3753 3819 3820 3826 3829", "B3LYP-D4_atoms_Å": "Zn 0.000 0.000 0.000; C -2.459 2.317 -2.671; C -3.059 3.524 -3.063; C -2.588 4.665 -2.432; C -1.556 4.616 -1.454; C -0.962 3.425 -1.074; C -1.436 2.257 -1.702; N -1.109 0.930 -1.548; N -1.845 0.205 -2.340; N -2.649 1.010 -3.018; H -3.849 3.555 -3.814; H -3.019 5.635 -2.693; H -1.226 5.550 -0.994; H -0.167 3.389 -0.331; C -2.307 2.710 2.422; C -3.498 3.390 2.725; C -4.632 2.945 2.064; C -4.592 1.862 1.142; C -3.417 1.189 0.850; C -2.256 1.636 1.510; N -0.943 1.236 1.438; N -0.217 1.974 2.228; N -1.009 2.852 2.824; H -3.521 4.219 3.433; H -5.588 3.437 2.254; H -5.520 1.554 0.654; H -3.390 0.355 0.150; O 1.661 1.380 -0.141; O -1.477 -1.573 0.105; O 1.031 -1.139 1.523; O 1.166 -1.202 -1.369; H -3.303 0.615 -3.696; H -0.613 3.520 3.486; H 1.665 2.024 0.587; H 2.528 0.946 -0.102; H -2.007 -1.647 -0.707; H -1.104 -2.457 0.254; H 0.921 -0.809 2.430; H 1.991 -1.204 1.391; H 1.294 -0.790 -2.239; H 0.769 -2.068 -1.556", "its_clusters_with_outer_waters": [{"hydrogen_bonds_given_to_the_outer_waters": 9, "hydrogen_bonds_taken_from_them": 5, "ωB97M-V_charge_on_them_e": 0.39, "B3LYP-D4_bonds_to_the_centre_Å": {"ring N (like atom 1) of C₆H₅N₃": [2.137, 2.142], "H₂O": [2.158, 2.162, 2.178, 2.188]}, "ωB97M-V_chemical_potential_less_that_with_no_outer_waters_kJ_per_mol": -16.9}], "the_first_cluster's_B3LYP-D4_atoms_Å": "Zn 0.000 0.000 0.000; C -2.379 2.240 -2.848; C -2.931 3.446 -3.315; C -2.524 4.594 -2.655; C -1.599 4.557 -1.574; C -1.051 3.370 -1.118; C -1.460 2.194 -1.778; N -1.148 0.872 -1.578; N -1.803 0.150 -2.440; N -2.540 0.935 -3.207; H -3.640 3.469 -4.143; H -2.922 5.561 -2.971; H -1.315 5.496 -1.094; H -0.339 3.342 -0.295; C -2.707 2.343 2.451; C -3.999 2.800 2.764; C -5.025 2.295 1.983; C -4.786 1.364 0.933; C -3.513 0.912 0.628; C -2.457 1.426 1.408; N -1.102 1.206 1.386; N -0.544 1.913 2.325; N -1.473 2.597 2.971; H -4.175 3.509 3.573; H -6.052 2.614 2.178; H -5.637 0.995 0.356; H -3.339 0.189 -0.165; O 1.635 1.368 -0.334; O -1.333 -1.662 0.499; O 1.259 -0.843 1.565; O 0.984 -1.273 -1.444; H -3.146 0.494 -3.948; H -1.196 3.224 3.763; H 1.897 1.833 0.498; H 2.426 0.834 -0.578; H -1.845 -1.983 -0.279; H -0.749 -2.423 0.741; H 0.822 -0.914 2.457; H 2.060 -0.314 1.698; H 0.958 -0.891 -2.358; H 0.679 -2.208 -1.530; O 0.119 -3.875 -1.556; H 0.294 -4.013 -0.597; H 0.658 -4.525 -2.031; O 2.189 2.527 2.089; H 1.274 2.295 2.370; H 2.770 1.953 2.611; O -2.310 -2.564 -1.950; H -1.493 -3.108 -1.979; H -2.043 -1.666 -2.258; O -2.559 -1.501 2.983; H -2.266 -1.506 2.042; H -3.149 -0.736 3.061; O 0.577 -3.549 1.113; H 0.454 -3.859 2.044; H 1.150 -2.761 1.194; O -4.037 -0.409 -5.051; H -4.954 -0.103 -5.130; H -4.099 -1.336 -4.702; O 0.221 -4.032 3.789; H 0.202 -3.067 3.987; H 1.003 -4.372 4.250; O 3.587 -0.500 -1.013; H 3.999 -0.868 -0.217; H 2.762 -1.021 -1.140; O -4.111 -2.931 -3.995; H -3.776 -3.598 -4.613; H -3.452 -2.904 -3.258; O -0.032 -1.271 3.892; H -1.001 -1.250 3.669; H 0.085 -0.692 4.660; O -0.736 4.263 5.045; H -0.509 3.788 5.860; H 0.055 4.788 4.839; O 1.002 -0.136 -3.911; H 0.193 -0.319 -4.413; H 1.720 -0.461 -4.477"}], "notes_on_the_results": {"doubts": ["[Zn(C₆H₅N₃)₂(H₂O)₄]²⁺: In a cluster with outer waters: It has an imaginary wavenumber of 104i cm⁻¹, which was counted as real, so it may not be a minimum."]}, "run_times": ["a search by a learned potential (OrbMol-v2, with a cheap continuum), with single points by B3LYP-D4 in C-PCM water in PySCF (30 atoms): 664 s on 16 vCPUs (AMD EPYC).", "relaxation of the likeliest forms by B3LYP-D4 in C-PCM water, in PySCF, 2 runs (30 to 41 atoms): 1,067 to 3,383 s each on 16 vCPUs (AMD EPYC).", "a search by a learned potential (OrbMol-v2, with a cheap continuum), with single points and forces by B3LYP-D4 in C-PCM water in PySCF, 3 runs (30 to 41 atoms): 556 to 2,738 s each on 16 vCPUs (AMD EPYC, Intel Xeon).", "relaxation of the likeliest forms by B3LYP-D4 in C-PCM water, in PySCF (27 atoms): 286 s on 8 vCPUs (AMD EPYC).", "a search by a learned potential (OrbMol-v2, with a cheap continuum), with single points by B3LYP-D4 in C-PCM water in PySCF, 2 runs (3 to 14 atoms): 18 to 173 s each on 8 vCPUs (AMD EPYC).", "relaxation of the likeliest forms by B3LYP-D4 in C-PCM water, in PySCF, 2 runs (3 to 14 atoms): 17 to 103 s each on 4 vCPUs (AMD EPYC).", "vibrations by B3LYP-D4 in C-PCM water, in PySCF, 2 runs (3 to 14 atoms): 5 to 401 s each on 4 vCPUs (AMD EPYC).", "def2-TZVPD single points in PySCF, in four functionals in SMD water, and in ωB97M-V also in C-PCM and a vacuum, 2 runs (3 to 14 atoms): 11 to 307 s each on 4 vCPUs (AMD EPYC).", "def2-TZVPD single points in PySCF, in four functionals in SMD water, and in ωB97M-V also in C-PCM and a vacuum, 5 runs (27 to 30 atoms): 543 to 966 s each on 8 vCPUs (AMD EPYC).", "vibrations by B3LYP-D4 in C-PCM water, in PySCF, 2 runs (27 to 30 atoms): 1,187 to 1,259 s each on 16 vCPUs (AMD EPYC).", "a search of outer waters by a learned potential (OrbMol-v2, with a cheap continuum), 5 runs (50 to 77 atoms): 1,027 to 2,765 s each on 32 vCPUs (AMD EPYC).", "relaxation with outer waters by B3LYP-D4 in C-PCM water, in PySCF, 2 runs (66 to 77 atoms): 1,107 to 1,368 s each on 32 vCPUs (AMD EPYC).", "vibrations with outer waters by B3LYP-D4 in C-PCM water, in PySCF, 17 runs (50 to 77 atoms): 1,050 to 4,962 s each on 32 vCPUs (AMD EPYC, Intel Xeon).", "def2-TZVPD single points in PySCF, in three functionals in SMD water (66 atoms): 1,566 s on 32 vCPUs (AMD EPYC).", "relaxation with outer waters by B3LYP-D4 in C-PCM water, in PySCF, 3 runs (50 atoms): 621 to 928 s each on 16 vCPUs (AMD EPYC).", "def2-TZVPD single points in PySCF, in three functionals in SMD water, 3 runs (50 atoms): 852 to 1,136 s each on 16 vCPUs (AMD EPYC, Intel Xeon).", "def2-TZVPD single points in PySCF, in four functionals in SMD water, and in ωB97M-V also in C-PCM and a vacuum, 4 runs (35 to 41 atoms): 1,262 to 2,036 s each on 16 vCPUs (AMD EPYC, Intel Xeon).", "vibrations by B3LYP-D4 in C-PCM water, in PySCF, 5 runs (35 to 41 atoms): 1,271 to 1,907 s each on 32 vCPUs (AMD EPYC, Intel Xeon).", "def2-TZVPD single points in PySCF, in three functionals in SMD water (77 atoms): 1,360 s on 60 vCPUs (Intel Xeon)."]}